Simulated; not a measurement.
{"formula": "ZrO2", "space_group": "P2_1/c", "property": "point defect", "of": {"defect": "interstitial Fe"}, "method": {"name": "r²SCAN supercell at one k-point, searched from several starting structures in PBEsol, relaxed in VASP, given its energies by single points in our DFT code, corrected for its size, and set against HSE06's band edges, with VASP's changes of energy in a larger supercell of 144 atoms", "program": "VASP 6.6.1 for the supercells' structures, with our DFT code for their energies, our DFT code for the band edges and the permittivity, and pydefect 0.10.1 for the correction", "known_error": "Twenty-nine levels of Ti to Cu, nearly all in tetrahedral semiconductors, were 0.2 eV from measured ones on average, but both in gaps of over 3.5 eV were 0.8 too high; formation energies were 0.5 eV off for Schottky and Frenkel pairs, nearly all in halides, and a like calculation of neutral oxygen vacancies was 0.8 eV off; those tests had no larger supercell. All those tests but the oxygen vacancies' had VASP's energies for the supercells, and not our DFT code's. The cells weren't relaxed again in our DFT code, which would usually change the energies only slightly. A capture's relaxation and emission peak are more sensitive to that."}, "notes": ["Charges from +4 to −2 were calculated, in a supercell of 72 atoms whose images lie 9.6 Å apart. There, at one mean-value k-point, away from Γ, VASP relaxed 50 defect structures with PBEsol, and then, with r²SCAN, the best at each charge that the defect held. A relaxation stops, often at its first step in the second functional, once it is predicted to gain under 4 meV more in the first or 8 meV in the second, and that gain is counted. One that runs out of steps may have up to 50 meV left. The size correction (after Kumagai and Oba) uses a static permittivity of 17 to 23 by axis.", "The remaining notes are on the crystal's structure and ground state.", "The gap in r²SCAN is typically 20 to 30% too narrow, by our tests."], "structure": {"cell": {"a": 5.154, "b": 5.225, "c": 5.332, "beta": 99.41}, "sites": [["Zr", "4e", 0.2239, 0.0422, 0.2903], ["O", "4e", 0.0503, 0.7427, 0.5222], ["O", "4e", 0.4313, 0.1674, 0.6551]], "relaxed_in": "r²SCAN", "starting_structure": "a measured one from the Crystallography Open Database"}, "values": {"host_band_gap_eV": 5.21, "stable_charges": [4, 3, 2, 1, 0, -1, -2], "further_charges_may_be_stable": true, "transition_levels": [{"charges": "+4/+3", "above_valence_band_eV": 0.73, "below_conduction_band_eV": 4.48}, {"charges": "+3/+2", "above_valence_band_eV": 2.25, "below_conduction_band_eV": 2.95}, {"charges": "+2/+1", "above_valence_band_eV": 3.38, "below_conduction_band_eV": 1.82}, {"charges": "+1/0", "above_valence_band_eV": 4.11, "below_conduction_band_eV": 1.1}, {"charges": "0/-1", "above_valence_band_eV": 4.43, "below_conduction_band_eV": 0.78}, {"charges": "-1/-2", "above_valence_band_eV": 5.18, "below_conduction_band_eV": 0.03}], "formation_energy_with_fermi_level_at_valence_band_top_eV": {"+4": -6.69, "+3": -5.96, "+2": -3.71, "+1": -0.32, "0": 3.79, "-1": 8.21, "-2": 13.39}, "formation_energy_with_fermi_level_in_mid_gap_eV": 1.5, "growth_for_these_energies": {"favours_the_defect": "most", "chemical_potentials_from_elements_at_0_K_eV": {"Fe": 0.0}, "in_equilibrium_with": ["elemental Fe"]}, "unpaired_electrons": {"+4": 4, "+3": 3, "+2": null, "+1": null, "0": 2, "-1": 1, "-2": 0}, "capture_of_a_carrier": {"charge_before": 3, "captures": "electron", "zero_phonon_line_eV": 2.95, "relaxation_energy_eV": 0.82, "mean_phonon_energy_meV": 69, "huang_rhys_factor": null, "classical_barrier_to_nonradiative_capture_eV": null, "emission_peak_if_radiative_eV": 2.14, "emission_width_at_300_K_eV": 0.6}}, "ground_state": {"method": "r²SCAN", "program": "our DFT code", "energy_above_hull_meV_per_atom": 0, "magnetic_order": "none"}, "notes_on_the_results": {"notes": ["Aligned by the mean electrostatic potential, HSE06's valence-band top lies 0.70 eV below r²SCAN's, and its conduction-band bottom 0.36 eV above r²SCAN's, whose gap is 4.15 eV with the supercell's settings. Unless it is said below, a deep level stays put while those edges move, so its depth changes by that edge's shift.", "The formation energies and levels are from single points in our DFT code with r²SCAN, at the same k-point, on the structures that VASP relaxed: the perfect cell's and the defect's at charges of +4, +3, +2, +1, 0, −1 and −2. The elements' energies are our DFT code's too, as the chemical potentials are. The structures, the spins, the orbitals that decide which states count, the changes in the larger supercell and the relaxation that follows a capture are VASP's. So are r²SCAN's own gap and band edges above.", "With r²SCAN, VASP also relaxed the states that are stable or nearly so in a larger supercell, of 144 atoms whose images lie 12.5 Å apart, and corrected them likewise. That changed their energies by 0.00 eV at +4, +0.02 eV at +3, 0.00 eV at +2, −0.01 eV at +1, 0.00 eV at 0, −0.01 eV at −1 and −0.01 eV at −2. The results include those changes, while the structures, the relaxation that follows a capture and any other state's energy are the first cell's. Counting from the valence-band top, the first cell alone gave (+4/+3) at 0.70 eV; (+3/+2) at 2.27 eV; (+2/+1) at 3.39 eV; (+1/0) at 4.10 eV; (0/−1) at 4.43 eV; (−1/−2) at 5.17 eV.", "At a charge of +2, with two unpaired electrons and 94% of the atoms' spin on one Fe, it has 4 O at 1.88 Å. At a charge of +1, with three unpaired electrons and 87% of the atoms' spin on one Fe, it has 4 O at 1.99 to 2.03 Å. At a charge of +3, with three unpaired electrons and 90% of the atoms' spin on one Fe, it has 4 O at 1.81 to 1.85 Å. At a charge of +4, with four unpaired electrons and 81% of the atoms' spin on one Fe, it has 5 O at 1.80 to 2.11 Å. At a charge of 0, with two unpaired electrons and 78% of the atoms' spin on one Fe, it has 3 O at 1.96 to 2.01 Å.", "At a charge of +3 the defect can capture an electron from the conduction-band bottom, which frees 2.95 eV. The atoms then move, by 1.4 amu^½ Å in mass-weighted distance, and give 0.82 eV to phonons, so the emission peaks at 2.14 eV. Of that relaxation, 0.30 eV is the correction for the cell's size, mostly for the ions' polarisation beyond it. The motion and its forces are only those within the cell. By the forces that set off that motion, the phonons' mean energy is 69 meV. That makes the band 0.56 eV wide at half its height in the cold, and 0.60 eV at 300 K. The classical barrier to capture and the Huang–Rhys factor are too sensitive to the small forces that were left on the initial structure to be given. Any error in HSE06's gap passes into these energies. Stiff modes rule the phonons' mean energy, so a Huang–Rhys factor made from it would be a lower bound. This isn't the light of a transition within Fe's own d or f shells, which wasn't calculated. In our tests in GaN, this method's emission peaks were 0.15 to 0.9 eV too low.", "Where Fe has a partly filled d or f shell, its levels are less sure, since r²SCAN misplaces such a shell. The spin isn't settled, since in the first supercell, with four unpaired electrons the charge of +2 lies only about 0.07 eV higher than with two; and with one unpaired electron the charge of +1 lies only about 0.03 eV higher than with three. That near the conduction-band bottom, and at so high a charge, (−1/−2) may not lie in the gap at all, given the error of the correction for the cell's size.", "With the Fermi level less than 1.99 eV above the valence-band top its energy is below zero, so it would form until it had pushed the Fermi level back.", "The size correction reaches 2.0 eV in the first supercell, so the energy at a charge of +4 is less sure. The level (−1/−2) lies inside r²SCAN's own conduction band, and would leave the gap if it moved with that edge to HSE06's. Its structure at a charge of −1 and −2 isn't described here, and may differ by bonds that are broken or made. No charge more positive than +4 was calculated, though it may reach one, so a level may be missing, and the formation energy too high. Only its likeliest places were calculated, so a lower one may have been missed. Only the nearest neighbours are listed, so longer bonds may be left out. HSE06 often makes so wide a gap too narrow, by a few tenths of an eV or, in the widest, by over 2 eV, so levels may lie further from one edge or both than is given, and one just inside the true gap may be missed. The edges' error also passes into the formation energies of charged states, and of those with a shallow or localised carrier."]}, "run_times": {"this_property": ["Our DFT code, r²SCAN single point, 9 runs: from 8 s (12 atoms, 72 k-points) to 1.8 min (73 atoms, 1 k-point, spin-polarised, charged cell) on 4 vCPUs, summing to 11 min.", "Our DFT code, HSE06 single point with band energies (12 atoms, 40 k-points, bands at 5 k-points): 29 s on 16 vCPUs (AMD EPYC).", "Our DFT code, r²SCAN single point with band energies (12 atoms, 126 k-points, bands at 4 k-points): 7 s on 4 vCPUs (AMD EPYC).", "Our DFT code, r²SCAN DFPT Γ-point phonons, permittivity and Born charges with their ground state (12 atoms, 72 k-points, further k-points of its own for the field's response): 28 s on 16 vCPUs (Intel Xeon).", "pydefect, finite-size charge corrections, 58 runs: 1 to 4 s each on 4 vCPUs, summing to 2.0 min.", "Its runs, timed or not, include those on the perfect crystal, and any on an element, but not those behind its hull of competing phases."]}}